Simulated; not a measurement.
{"material": "amorphous C₆₁Si₂₅H₁₄ at 2.290 g/cm³", "nominal_atomic_percent": {"C": 61.0, "H": 14.0, "Si": 25.0}, "how_its_cells_were_made": "Learned potentials (NEPs) cooled 6 melts of about 113 atoms (starting temperature 4000 K) at 35 to 140 K/ps, at the stated density. Of several coolings of each, the amorphous one of lowest energy was annealed by the learned potential PET-MAD. The amorphous ones were 4 from NEP89. VASP, in r²SCAN+rVV10 without spin, then relaxed each glass's atoms at 0 K. Springs hindered gas molecules from forming while it was hot. The density is an input. So fast a quench leaves far more dangling bonds than a real film has, and the composition may really crystallise or unmix.", "cells": 4, "density": {"method": "It's an input.", "g_per_cm3": 2.29}, "pressure": {"method": "The static pressure at that density, in r²SCAN+rVV10 by our DFT code.", "known_error": "It was within 1.5 GPa of VASP's in 19 films. It depends on the quench, and isn't a prediction of a deposited film's stress.", "gpa": 0.5}, "thermal_conductivity": {"method": "Calculated by the harmonic theory of Allen and Feldman, in r²SCAN+rVV10 without spin, by our plane-wave PAW DFT code. That relaxed each cell's atoms again at its volume, to 0.003 eV/Å, and found its force constants by perturbation theory, at 500 eV and the k-point (¼, ¼, ¼). They were interpolated to 4×4×4 wavevectors. The long-ranged forces of the Born charges are left out in every cell, where the filled and empty levels at that k-point, which may be a defect's, lie within 0.5 eV, and the levels there are smeared by 0.05 eV. A mode's diffusivity sums its couplings to the others by the heat flux, and we gave that sum's delta function a Gaussian's standard deviation of 1.9 to 2 meV, which is four spacings of the lower half of the modes. The modes have Bose–Einstein statistics, and the structure is frozen at every temperature. Anharmonicity, the long free paths of sound waves, any electrons' heat and a film's interfaces are left out.", "known_error": "It failed its check, and can read far too low. For 17 films of silicon nitride, silicon and carbon at room temperature, it gave a median 0.7 of the measured value, and 0.4 to 1.0 for eight in ten. It told them apart no better than one constant does. Hydrogenated silicon came out at a third of the measured value, and a bulk diamond-like carbon at under a tenth. Three carbon films read 0.8 to 1.5 at room temperature, and 0.4 to 0.9 at 100 K.", "numerical_tests": "In tests on ten networks' cells, more k-points moved the value at 300 K by 1% or less, and the Born charges' forces by up to 3%. Twice the atoms raised silicon's by 11%. VASP's force constants, with our own sum, agreed within about 1% in one cell.", "cautions": ["Some of these results are doubtful; see the notes after them."], "at_300_k_w_per_m_k": 0.996, "its_standard_error_over_the_cells": 0.04, "by_cell_at_300_k_w_per_m_k": {"1": 0.934, "2": 0.987, "3": 0.951, "4": 1.11}, "thermal_diffusivity_at_300_k_mm2_per_s": 0.539, "by_temperature_w_per_m_k": {"100 K": 0.407, "150 K": 0.625, "200 K": 0.787, "250 K": 0.907, "300 K": 0.996, "400 K": 1.11, "500 K": 1.19, "600 K": 1.23}, "notes_on_the_results": {"cautions": ["In every cell, halving or doubling the Gaussian changes the value at 100 K by 13 to 17%."]}}, "minimum_thermal_conductivity": {"method": "Cahill and Pohl's formula, for comparison, with the speeds of sound from Voigt's averages of VASP's r²SCAN+rVV10 elastic constants. For those a learned potential proposed how the ions follow a strain.", "known_error": "For 17 films, the value at 300 K was a median 0.75 of the measured one, and 0.55 to 1.5 for eight in ten. It told them apart no better than one constant does.", "longitudinal_and_transverse_speeds_km_per_s": [9.25, 5.34], "at_300_k_w_per_m_k": 1.6, "at_high_temperature_w_per_m_k": 2.3}, "thermodynamics": {"method": "Our harmonic sums over the same r²SCAN+rVV10 modes of our DFT code, at constant volume.", "known_error": "They weren't checked against measurements. They leave out anharmonicity, expansion, the glass transition and the configurational entropy.", "heat_capacity_j_per_g_k": {"100 K": 0.196, "150 K": 0.367, "200 K": 0.53, "250 K": 0.677, "300 K": 0.806, "400 K": 1.01, "500 K": 1.17, "600 K": 1.28}, "vibrational_entropy_at_300_k_j_per_k_and_mole_of_atoms": 8.73, "zero_point_energy_mev_per_atom": 150.0}, "vibrations": {"method": "Our sums over the same harmonic r²SCAN+rVV10 modes and Allen–Feldman diffusivities of our DFT code, with the cells pooled. A participation ratio is 1 where all atoms share a mode's energy equally.", "known_error": "They weren't checked against measurements. In four cells of various glasses, VASP's wavenumbers agreed within about 5 cm⁻¹ (root mean square). So small a cell describes the lowest band poorly, and overstates a localised mode's participation ratio.", "columns": ["per cent of the modes", "their mean diffusivity in mm²/s", "per cent of the conductivity at 300 K", "their mean participation ratio at Γ"], "by_wavenumber_per_cm": {"0 to 200": [7.4, 1.151, 32.7, 0.32], "200 to 400": [19.5, 0.63, 41.2, 0.35], "400 to 600": [17.6, 0.393, 17.8, 0.34], "600 to 800": [16.1, 0.213, 5.8, 0.23], "800 to 1000": [12.1, 0.128, 1.6, 0.13], "1000 to 1200": [8.6, 0.136, 0.7, 0.12], "1200 to 1400": [8.7, 0.076, 0.2, 0.1], "1400 to 1600": [5.0, 0.054, 0.0, 0.07], "1600 to 1800": [0.4, 0.012, 0.0, 0.06], "1800 to 2000": [0.1, 0.0, 0.0, 0.01], "2000 to 2200": [0.4, 0.0, 0.0, 0.01], "2600 to 2800": [0.1, 0.0, 0.0, 0.01], "2800 to 3000": [1.8, 0.001, 0.0, 0.01], "3000 to 3200": [2.1, 0.001, 0.0, 0.01], "3200 to 3400": [0.3, 0.0, 0.0, 0.01]}}, "notes_on_the_results": {"remarks": ["2 of the 6 melts ended with crystallites or stacked layers, and are left out."]}, "run_times": ["r²SCAN+rVV10 relaxation, perturbation theory and Allen–Feldman sums in our DFT code, 4 runs (112 to 115 atoms): 516 to 621 s each on 16 vCPUs (AMD EPYC)."]}